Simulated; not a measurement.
{"formula": "AgPtAsS2", "space_group": "Cmc2_1", "property": "surface energy and band edges", "of": {"face": "(0 1 0)", "termination": "Ag, with S at 1.06 Å beneath it as cut"}, "method": {"name": "r²SCAN on a slab, with HSE06 for the band edges that are marked so", "program": "dft", "known_error": "In our tests on ten faces, ionisation energies were on average 0.4 eV off in HSE06 and 0.8 in r²SCAN, and up to 1.1 and 1.7 too low (MgO), and seven faces' affinities 0.3 and 0.4 eV off on average, and up to 0.9 and 1.2; the surface energy is untested."}, "notes": ["The cut breaks 8.9 Ag–S (2.44 Å) bonds per nm², for the two new faces together.", "The slab is bare and stoichiometric. A learned potential (PET-OMat) chose its cut and starting positions, from which r²SCAN relaxed it, with its middle held. A reconstruction may have been missed.", "The values leave out spin–orbit coupling.", "The remaining notes are on the crystal's structure and ground state.", "r²SCAN puts Cu's and Ag's filled d levels too high, so such a compound's gap is typically 0.6 to 1.1 eV too narrow, and can close."], "values": {"surface_energy_J_per_m2": 0.56, "ionisation_energy_eV": 4.47, "electron_affinity_eV": 4.24, "ionisation_energy_hse06_eV": 4.73, "electron_affinity_hse06_eV": 4.02, "gap_at_face_eV": 0.24, "tensile_surface_stress_averaged_over_directions_N_per_m": -0.7, "outer_atoms_move_out_from_slab_middle_A": {"Ag": -0.45}}, "structure": {"cell": {"a": 3.789, "b": 17.255, "c": 5.93}, "sites": [["Ag", "4a", 0, 0.0373, 0], ["Pt", "4a", 0, 0.316, 0.0099], ["As", "4a", 0, 0.2676, 0.4019], ["S", "4a", 0, 0.0989, 0.6107], ["S", "4a", 0, 0.3695, 0.6374]], "relaxed_in": "r²SCAN", "starting_structure": "a calculated one, made by putting other elements into a structure from the Materials Project or the Crystallography Open Database and relaxing it with the learned potential PET-OMat", "slab": {"atoms": 30, "thickness_A": 25.9, "surface_cell": {"a": 3.79, "b": 5.93, "gamma": 90.0}}}, "ground_state": {"method": "r²SCAN", "program": "dft", "energy_above_hull_meV_per_atom": 0, "magnetic_order": "none"}, "run_times": {"this_property": ["The learned potential PET-OMat, first guess at the structure, which DFT may not use (10 atoms): 9 s on 4 vCPUs (AMD EPYC).", "The learned potential PET-OMat, screening and relaxations of candidate slabs, 3 runs (at most 128 atoms): from 77 s (1 face) to 6.0 min (13 faces) on 16 vCPUs (AMD EPYC), summing to 8.6 min.", "r²SCAN relaxation in a fixed cell (20 atoms, 24 k-points, cell with vacuum, 5 steps): 50 s on 4 vCPUs (Intel Xeon 6975P-C).", "r²SCAN single point, 2 runs: 15 s (10 atoms, 160 k-points) and 30 s (20 atoms, 40 k-points, cell with vacuum) on 4 vCPUs.", "r²SCAN relaxation in a fixed cell, 6 runs (cell with vacuum): from 32 s (30 atoms, 24 k-points, 5 steps) to 2.6 min (30 atoms, 50 k-points, 6 steps) on 16 vCPUs, summing to 8.0 min.", "r²SCAN single point, 10 runs: from 8 s (10 atoms, 180 k-points) to 3.5 min (40 atoms, 105 k-points, cell with vacuum) on 16 vCPUs, summing to 10 min.", "r²SCAN single point, 3 runs: from 25 s (20 atoms, 15 k-points, cell with vacuum) to 37 s (60 atoms, 3 k-points, cell with vacuum) on 4 vCPUs (Intel Xeon), summing to 90 s.", "r²SCAN single point with band energies, 2 runs (cell with vacuum): 78 s (30 atoms, 40 k-points, bands at 33 k-points) and 3.9 min (90 atoms, 10 k-points, bands at 18 k-points) on 16 vCPUs (Intel Xeon).", "r²SCAN single point with band energies (10 atoms, 135 k-points, bands at 1 k-point): 14 s on 4 vCPUs (Intel Xeon).", "HSE06 single point with band energies (10 atoms, 135 k-points, bands at 6 k-points): 49 s on 16 vCPUs (Intel Xeon).", "HSE06 single point (10 atoms, 135 k-points): 2.5 min on 16 vCPUs (AMD EPYC).", "HSE06 single point, 3 runs (cell with vacuum): from 32 s (20 atoms, 15 k-points) to 4.0 min (30 atoms, 18 k-points) on 16 vCPUs (Intel Xeon), summing to 7.1 min.", "Together these used 12 vCPU-hours.", "These runs were for 3 cuts of its faces together."]}}